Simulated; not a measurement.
{"formula": "CaMg2S3", "space_group": "P-3m1", "property": "effective masses", "method": {"name": "r²SCAN without spin–orbit coupling or phonons, as the bare bands' conductivity masses, averaged over each edge's carriers at 300 K", "program": "The DFT code and BoltzTraP2 26.3.1", "known_error": "In our tests against HSE06 with spin–orbit coupling, r²SCAN's mean masses were 8% off for the electrons of 12 semiconductors and 13% off for the holes of nine, which were mostly too light."}, "notes": ["A carrier's mass is the harmonic mean over directions.", "The distance to the next band is the least at one k-point, among the states within 0.1 eV of the edge.", "The remaining notes are on the crystal's structure and ground state.", "The gap in r²SCAN is typically 20 to 30% too narrow, by our tests."], "structure": {"cell": {"a": 3.796, "c": 9.31}, "sites": [["Ca", "1a", 0, 0, 0], ["Mg", "2d", "1/3", "2/3", 0.3408], ["S", "1b", 0, 0, 0.5], ["S", "2d", "1/3", "2/3", 0.815]], "relaxed_in": "r²SCAN", "starting_structure": "a calculated one from the Open Quantum Materials Database"}, "values": {"electron_mass_mₑ": 0.52, "electron_masses_by_direction_mₑ": {"in the ab plane": 0.49, "along c": 0.58}, "electron_density_of_states_mass_mₑ": 1.2, "effective_density_of_conduction_states_at_300_K_per_cm3": 3.5e+19, "conduction_bottom_at": "M", "distance_to_the_next_conduction_band_eV": 0.74, "hole_mass_mₑ": 0.82, "hole_masses_by_direction_mₑ": {"in the ab plane": 1.6, "along c": 0.42}, "hole_density_of_states_mass_mₑ": 0.98, "effective_density_of_valence_states_at_300_K_per_cm3": 2.4e+19, "valence_top_at": "Γ", "distance_to_the_next_valence_band_eV": 0.03}, "ground_state": {"method": "r²SCAN", "program": "dft", "energy_above_hull_meV_per_atom": 28, "magnetic_order": "none"}, "run_times": {"this_property": ["r²SCAN single point with band energies, 5 runs (6 atoms, 72 k-points): from 9 s (bands at 68 k-points) to 12 s (bands at 320 k-points) on 4 vCPUs (AMD EPYC), summing to 53 s.", "BoltzTraP2, band interpolation and Boltzmann transport (6 atoms, 5 bands, 504 irreducible k-points): 14 s on 4 vCPUs (Intel Xeon).", "Together these used 4.5 vCPU-minutes."]}}